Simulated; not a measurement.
{"formula": "CaZn2(PO4)2", "space_group": "P-1", "property": "Seebeck coefficient against doping and temperature", "of": {"carriers": "electrons"}, "method": {"name": "Boltzmann equation at a constant relaxation time, on r²SCAN's bands with spin–orbit coupling", "program": "The DFT code and BoltzTraP2 26.3.1"}, "notes": ["BoltzTraP2 interpolated the bands from 218 k-points that symmetry leaves distinct, and misses further points near the edges by about 1 meV.", "Each mass is that of one parabolic band with as many electrons and the same conductivity or Seebeck coefficient.", "The values without an axis are for grains of all orientations side by side. In so low a symmetry the axes are the conductivity's principal ones, which are found anew at each doping and temperature.", "While one sign of carrier conducts, the coefficient depends on how the relaxation time changes with energy, and not on its length. The second set of values has scattering in proportion to the density of states, which in doped crystals missed measurements by more, nearly always falling short, and sometimes had the wrong sign.", "The highest power factor is sought among the dopings of 10¹⁷ to 10²¹ per cm³ that give the coefficient the carriers' own sign, and leave the Fermi level within 0.5 eV of the gap.", "Doping only moves the Fermi level in the static crystal's bands, which is crude at 10²¹ per cm³. Phonon drag and polarons are left out, and whether the crystal can be so doped or so heated isn't calculated.", "The remaining notes are on the crystal's structure and ground state.", "The gap in r²SCAN is typically 20 to 30% too narrow, by our tests."], "caution": "Some of these results are doubtful; see the notes after them.", "values": {"net_doping_per_cm3": [1e+18, 1e+19, 1e+20, 1e+21], "seebeck_coefficient_microvolt_per_K": {"300 K": [-411, -219, -72, null], "600 K": [-501, -305, -130, null], "900 K": [-555, -358, -173, null]}, "seebeck_coefficient_with_scattering_by_density_of_states_microvolt_per_K": {"300 K": [-360, -175, -46, null], "600 K": [-451, -257, -90, null], "900 K": [-502, -306, -126, null]}, "seebeck_coefficient_by_axis_microvolt_per_K": {"best conducting": {"300 K": [-411, -220, -73, null], "600 K": [-502, -307, -132, null], "900 K": [-558, -361, -177, null]}, "second": {"300 K": [-411, -220, -72, null], "600 K": [-502, -306, -131, null], "900 K": [-557, -360, -176, null]}, "third": {"300 K": [-410, -218, -70, null], "600 K": [-498, -303, -126, null], "900 K": [-548, -351, -164, null]}}, "conductivity_over_relaxation_time_1e18_per_ohm_m_s": {"300 K": [0.053, 0.52, 5.0, null], "600 K": [0.051, 0.51, 4.9, null], "900 K": [0.049, 0.49, 4.7, null]}, "conductivity_over_relaxation_time_by_axis_1e18_per_ohm_m_s": {"best conducting": {"300 K": [0.058, 0.58, 5.5, null], "600 K": [0.056, 0.56, 5.4, null], "900 K": [0.054, 0.54, 5.3, null]}, "second": {"300 K": [0.052, 0.52, 5.0, null], "600 K": [0.051, 0.51, 4.9, null], "900 K": [0.049, 0.49, 4.8, null]}, "third": {"300 K": [0.048, 0.47, 4.4, null], "600 K": [0.045, 0.45, 4.3, null], "900 K": [0.043, 0.42, 4.0, null]}}, "fermi_level_above_the_conduction_band_bottom_eV": {"300 K": [-0.06, 0.01, 0.14, null], "600 K": [-0.17, -0.05, 0.12, null], "900 K": [-0.31, -0.12, 0.1, null]}, "conductivity_mass_in_electron_masses": {"300 K": [0.54, 0.54, 0.56, null], "600 K": [0.55, 0.56, 0.58, null], "900 K": [0.58, 0.58, 0.6, null]}, "seebeck_mass_in_electron_masses": {"300 K": [0.53, 0.53, 0.53, null], "600 K": [0.53, 0.53, 0.54, null], "900 K": [0.54, 0.54, 0.54, null]}, "highest_power_factor_over_relaxation_time_1e10_W_per_m_K2_s": {"300 K": 3.0, "600 K": 8.2, "900 K": 15}, "doping_at_that_power_factor_per_cm3": {"300 K": 3e+19, "600 K": 9e+19, "900 K": 2e+20}, "seebeck_coefficient_at_that_power_factor_microvolt_per_K": {"300 K": -130, "600 K": -135, "900 K": -138}, "gap_of_these_bands_eV": 4.61}, "structure": {"cell": {"a": 4.963, "b": 8.411, "c": 8.955, "alpha": 113.74, "beta": 102.32, "gamma": 94.29}, "sites": [["Ca", "2i", 0.2236, 0.2319, 0.0552], ["Zn", "2i", 0.1631, 0.4213, 0.7156], ["Zn", "2i", 0.3795, 0.11, 0.4134], ["P", "2i", 0.1101, 0.7802, 0.6932], ["P", "2i", 0.3144, 0.7071, 0.1785], ["O", "2i", -0.0073, 0.6697, 0.1471], ["O", "2i", 0.0094, 0.3857, 0.293], ["O", "2i", 0.0405, 0.9395, 0.8299], ["O", "2i", 0.0588, 0.2259, 0.4792], ["O", "2i", 0.3793, 0.7539, 0.0425], ["O", "2i", 0.4243, 0.7876, 0.7025], ["O", "2i", 0.4352, 0.8674, 0.3556], ["O", "2i", 0.4365, 0.5495, 0.1948]], "relaxed_in": "r²SCAN", "starting_structure": "a calculated one from the Materials Project"}, "ground_state": {"method": "r²SCAN", "program": "dft", "energy_above_hull_meV_per_atom": 0, "magnetic_order": "none"}, "notes_on_the_results": {"notes": ["The bands have a gap of 4.61 eV, against a gap of 4.61 eV without spin–orbit coupling.", "Within 0.3 eV of their bottom, the conduction bands have minima at Γ (one valley).", "A null Seebeck coefficient at one doping is where the Fermi level would lie over 0.5 eV beyond the gap, which wasn't calculated."], "on_the_method": {"known_error": "In our only tests with gaps over 1 eV in r²SCAN, on three oxides and TiCoSb, whose gaps reach 2.2 eV, it fell short of all 14 measured coefficients, typically by a third."}}, "run_times": {"this_property": ["r²SCAN+SOC single point with band energies, 3 runs (26 atoms, 40 k-points): from 56 s (bands at 53 k-points) to 2.0 min (bands at 137 k-points) on 16 vCPUs (AMD EPYC), summing to 4.0 min.", "BoltzTraP2, band interpolation and Boltzmann transport (26 atoms, 14 bands, 218 irreducible k-points): 7 s on 4 vCPUs (AMD EPYC).", "BoltzTraP2, band interpolation and search for valleys (26 atoms, 14 bands, 218 irreducible k-points): 4 s on 4 vCPUs (AMD EPYC).", "Together these used 65 vCPU-minutes."]}}